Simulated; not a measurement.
{"formula": "Ba3SrS4", "space_group": "Cmmm", "property": "effective masses", "method": {"name": "r²SCAN+rVV10 without spin–orbit coupling or phonons, as the bare bands' conductivity masses, averaged over each edge's carriers at 300 K", "program": "The DFT code and BoltzTraP2 26.3.1", "known_error": "In our tests against HSE06 with spin–orbit coupling, r²SCAN's mean masses were 8% off for the electrons of 12 semiconductors and 13% off for the holes of nine, which were mostly too light."}, "notes": ["A carrier's mass is the harmonic mean over directions.", "The distance to the next band is the least at one k-point, among the states within 0.1 eV of the edge.", "Coordinates of k are in the reciprocal axes of the conventional cell.", "The remaining notes are on the crystal's structure and ground state.", "The gap in r²SCAN+rVV10 is typically 20 to 30% too narrow, by our tests."], "values": {"electron_mass_mₑ": 0.47, "electron_masses_by_direction_mₑ": {"along b": 0.44, "along c": 0.48, "along a": 0.48}, "electron_density_of_states_mass_mₑ": 0.8, "effective_density_of_conduction_states_at_300_K_per_cm3": 1.8e+19, "conduction_bottom_at": "zone-boundary point k = (0, 1, 0.5)", "distance_to_the_next_conduction_band_eV": 0.03, "hole_mass_mₑ": 0.89, "hole_masses_by_direction_mₑ": {"along a": 0.85, "along c": 0.86, "along b": 0.96}, "hole_density_of_states_mass_mₑ": 2.7, "effective_density_of_valence_states_at_300_K_per_cm3": 1.1e+20, "valence_top_at": "Γ", "distance_to_the_next_valence_band_eV": 0.0}, "structure": {"cell": {"a": 8.916, "b": 12.602, "c": 4.456}, "sites": [["Ba", "2a", 0, 0, 0], ["Ba", "4f", 0.25, 0.25, 0.5], ["Sr", "2b", 0.5, 0, 0], ["S", "4h", 0.2591, 0, 0.5], ["S", "4i", 0, 0.255, 0]], "relaxed_in": "r²SCAN+rVV10", "starting_structure": "a calculated one from the Alexandria database"}, "ground_state": {"method": "r²SCAN+rVV10", "program": "dft", "energy_above_hull_meV_per_atom": 15, "magnetic_order": "none"}, "notes_on_the_results": {"notes": ["Three bands meet at the valence top."]}, "run_times": {"this_property": ["r²SCAN+rVV10 single point with band energies, 2 runs (8 atoms, 45 k-points): 13 s (bands at 48 k-points) and 15 s (bands at 1 k-point) on 4 vCPUs (AMD EPYC).", "r²SCAN+rVV10 single point with band energies, 5 runs (8 atoms, 45 k-points): from 8 s (bands at 253 k-points) to 9 s (bands at 320 k-points) on 16 vCPUs (AMD EPYC), summing to 44 s.", "BoltzTraP2, band interpolation and Boltzmann transport (8 atoms, 7 bands, 798 irreducible k-points): 32 s on 4 vCPUs (AMD EPYC).", "Together these used 16 vCPU-minutes."]}}